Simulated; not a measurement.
{"material": "Cu(111) on TeO₂(101) (paratellurite structure)", "family": "metal films on oxides and halides", "design": {"metal": "Cu(111)", "substrate": "TeO2(101)"}, "interface": "Cu(111) on TeO₂(101) (paratellurite structure)", "metal_structure": "fcc", "model": "A clean film on a clean face, at 0 K. It is strained to a common cell with at least six of its atoms to a layer, and never to a smaller one or a multiple of that, even where the two lattices match, so it usually meets the face at many different sites. The work of adhesion is the work to part them, or twice the metal's surface energy if that is less. The contact angle follows from it by the Young–Dupré equation.", "method": "r²SCAN+rVV10 with PAW at 450 eV, in the DFT code. The learned potential PET-MAD searched for the face's reconstruction and the film's placing, and DFT relaxed the lowest that it found, with the ceramic's lower half held and the film's outer layers rigid. There is no dipole correction. Each material's crystal and surface energy, and an insulator's band edges, were calculated once beforehand, and aren't among this design's timed runs.", "check_against_measurements": {"summary": "The work of adhesion was compared with published wetting, mostly read at second hand (Harding 1970, Ogino 1973, Li 1992, Gladkikh 2015, and others). Nearly all is of liquid drops, whose works were divided by 0.78, the median ratio of the liquids' measured tensions to the calculated surface energies. On 46 pairs, changes were 0.73 J/m² off, against 0.84 for predicting none, but changes of substrate alone were no better than predicting none, and Fe, Co and Ni on silica came out about 1 J/m² too low. So the least change is supported only for a change of metal. A single contact angle, fitted to all pairs, does better, at 0.60. Pairs that reacted in the laboratory were left out, though some are allowed here, such as Ti on MgO. The angle was not scored, and the height and the barrier are unchecked. Three pairs that were found later, on Y₂O₃ and BaTiO₃, were missed by 0.4 to 0.6 J/m², and leave those figures nearly as they are. Only 16 of the listed crystals were compared, so the rest are unchecked, as are films of Sb, Bi and compounds.", "properties": {"work of adhesion": {"bar": "missed, with an error in a change of 0.73 J/m² where at most 0.45 was allowed, and 73% of signs right where 80% were needed", "least_change_taken_as_resolved": "0.8 J/m²"}}, "failed": {"a work of adhesion's change between two substrates": "an error in a change of 0.68 J/m², against a bar of 0.45 and 0.60 for predicting no change"}}, "work_of_adhesion_J_per_m2": 0.78, "work_to_part_J_per_m2": 0.78, "work_to_part_before_sides_relax_J_per_m2": 1.21, "work_to_part_by_PET_MAD_J_per_m2": 0.55, "contact_angle_degrees": 125, "metal_surface_energy_J_per_m2": 1.85, "ceramic_surface_energy_mean_of_both_faces_J_per_m2": 0.53, "first_layer_above_highest_ceramic_atom_angstrom": 2.02, "first_layer_to_nearest_ceramic_atom": {"Cu–Te": {"least_angstrom": 2.53, "mean_angstrom": 3.15}, "Cu–O": {"least_angstrom": 2.1, "mean_angstrom": 2.68}}, "in_the_top_angstrom_of_a_cell_of_the_bare_face": "3 O and 2 Te", "area_angstrom2": 43.1, "film_principal_strains": [0.0327, -0.0493], "angle_as_laid_between_film_shortest_in_plane_bond_and_face_shortest_repeat_degrees": 0.0, "k_mesh": [5, 3, 1], "electron_barrier_with_HSE06_edges_eV": 1.52, "ceramic_HSE06_gap_on_its_mesh_eV": 4.25, "barrier_range_over_the_middle_atoms_eV": 0.23, "barrier_definition": "The bulk's HSE06 conduction edge, lined up on the electrostatic potential at the slab's middle atoms, less the slab's r²SCAN+rVV10 Fermi level. The range is the span of those atoms' line-ups. That span is between single sites of a thin, relaxed slab, and isn't the mean's error. In 173 test designs the innermost atoms alone moved the mean by at most about 0.25 eV.", "bulk_HSE06_and_r2SCAN_edges_seconds_on_16_CPUs": 32, "crystals": ["TeO₂ is indexed in P41212, with a = 4.788 Å, c = 7.630 Å, as DFT relaxed it. It started from the Crystallography Open Database's entry 1530871, which PET-MAD relaxed first."], "structure_relaxed_by_PET_MAD": {"cell_angstrom": [[0.0, 4.788, 0.0], [-9.008, 0.0, 0.0], [0.0, 0.0, 30.176]], "elements": ["Te", "O", "O", "O", "Te", "O", "O", "Te", "O", "O", "O", "Te", "Te", "O", "O", "O", "Te", "O", "O", "Te", "O", "O", "O", "Te", "Te", "O", "O", "O", "Te", "O", "O", "Te", "O", "O", "O", "Te", "Cu", "Cu", "Cu", "Cu", "Cu", "Cu", "Cu", "Cu", "Cu", "Cu", "Cu", "Cu", "Cu", "Cu", "Cu", "Cu", "Cu", "Cu", "Cu", "Cu", "Cu", "Cu", "Cu", "Cu", "Cu", "Cu", "Cu", "Cu", "Cu", "Cu", "Cu", "Cu"], "positions_angstrom": [[-6.805, 0.039, 5.586], [-8.862, 4.063, 5.708], [-5.053, 0.873, 5.5], [-2.329, 0.701, 5.995], [-3.59, 2.063, 6.303], [-7.541, 1.398, 6.652], [-6.134, 3.712, 7.036], [-0.887, 4.584, 7.188], [-2.133, 3.184, 7.422], [-8.699, 3.139, 8.345], [-4.24, 1.671, 8.042], [-6.954, 2.504, 8.329], [-3.885, 0.102, 9.475], [-6.538, 4.107, 9.624], [-2.103, 0.656, 9.65], [-8.51, 1.106, 10.205], [-0.969, 2.279, 10.493], [-4.771, 1.241, 10.691], [-3.456, 3.674, 11.221], [-7.188, 4.648, 11.333], [-8.696, 3.533, 11.637], [-6.164, 2.992, 12.159], [-1.58, 1.702, 12.21], [-4.355, 2.477, 12.373], [-1.258, 0.092, 13.491], [-4.187, 3.991, 13.865], [-8.514, 0.747, 13.785], [-5.938, 1.116, 14.604], [-7.437, 2.272, 14.854], [-2.265, 1.171, 14.719], [-0.818, 3.597, 15.154], [-4.669, 4.596, 15.598], [-6.175, 3.528, 16.149], [-3.55, 2.878, 16.346], [-8.213, 1.65, 16.456], [-1.672, 2.332, 16.321], [-1.542, 1.194, 18.602], [-8.285, 0.01, 18.515], [-5.995, 1.217, 18.563], [-3.767, 0.079, 18.572], [-1.498, 3.64, 18.594], [-8.256, 2.395, 18.409], [-6.068, 3.621, 18.336], [-3.814, 2.474, 18.428], [-2.39, 2.432, 20.569], [-9.096, 1.24, 20.564], [-6.87, 2.446, 20.516], [-4.604, 1.255, 20.573], [-2.36, 0.031, 20.616], [-9.085, 3.619, 20.56], [-6.853, 0.036, 20.546], [-4.648, 3.631, 20.511], [-3.195, 3.634, 22.62], [-0.943, 2.437, 22.62], [-7.699, 3.634, 22.62], [-5.447, 2.437, 22.62], [-3.195, 1.24, 22.62], [-0.943, 0.044, 22.62], [-7.699, 1.24, 22.62], [-5.447, 0.044, 22.62], [-1.694, 1.24, 24.676], [-8.45, 0.044, 24.676], [-6.198, 1.24, 24.676], [-3.946, 0.044, 24.676], [-1.694, 3.634, 24.676], [-8.45, 2.437, 24.676], [-6.198, 3.634, 24.676], [-3.946, 2.437, 24.676]]}, "structure_relaxed_by_DFT": {"cell_angstrom": [[0.0, 4.788, 0.0], [-9.008, 0.0, 0.0], [0.0, 0.0, 30.176]], "elements": ["Te", "O", "O", "O", "Te", "O", "O", "Te", "O", "O", "O", "Te", "Te", "O", "O", "O", "Te", "O", "O", "Te", "O", "O", "O", "Te", "Te", "O", "O", "O", "Te", "O", "O", "Te", "O", "O", "O", "Te", "Cu", "Cu", "Cu", "Cu", "Cu", "Cu", "Cu", "Cu", "Cu", "Cu", "Cu", "Cu", "Cu", "Cu", "Cu", "Cu", "Cu", "Cu", "Cu", "Cu", "Cu", "Cu", "Cu", "Cu", "Cu", "Cu", "Cu", "Cu", "Cu", "Cu", "Cu", "Cu"], "positions_angstrom": [[-6.805, 0.039, 5.586], [-8.862, 4.063, 5.708], [-5.053, 0.873, 5.5], [-2.329, 0.701, 5.995], [-3.59, 2.063, 6.303], [-7.541, 1.398, 6.652], [-6.134, 3.712, 7.036], [-0.887, 4.584, 7.188], [-2.133, 3.184, 7.422], [-8.699, 3.139, 8.345], [-4.24, 1.671, 8.042], [-6.954, 2.504, 8.329], [-3.885, 0.102, 9.475], [-6.538, 4.107, 9.624], [-2.103, 0.656, 9.65], [-8.51, 1.106, 10.205], [-0.969, 2.279, 10.493], [-4.771, 1.241, 10.691], [-3.471, 3.667, 11.196], [-7.194, 4.637, 11.33], [-8.688, 3.523, 11.611], [-6.161, 2.995, 12.149], [-1.577, 1.719, 12.193], [-4.358, 2.481, 12.361], [-1.285, 0.083, 13.473], [-4.186, 3.974, 13.826], [-8.535, 0.724, 13.783], [-5.952, 1.065, 14.565], [-7.441, 2.227, 14.816], [-2.299, 1.132, 14.673], [-0.85, 3.529, 15.047], [-4.665, 4.574, 15.555], [-6.14, 3.486, 16.086], [-3.546, 2.846, 16.308], [-8.168, 1.645, 16.442], [-1.667, 2.337, 16.307], [-1.568, 1.228, 18.574], [-8.291, 0.049, 18.449], [-6.011, 1.236, 18.52], [-3.784, 0.092, 18.522], [-1.499, 3.67, 18.529], [-8.254, 2.435, 18.386], [-6.07, 3.644, 18.308], [-3.836, 2.489, 18.389], [-2.396, 2.452, 20.53], [-9.11, 1.242, 20.519], [-6.878, 2.446, 20.482], [-4.612, 1.266, 20.526], [-2.371, 0.047, 20.563], [-9.098, 3.624, 20.504], [-6.874, 0.038, 20.49], [-4.653, 3.644, 20.476], [-3.201, 3.634, 22.575], [-0.949, 2.438, 22.575], [-7.704, 3.634, 22.575], [-5.452, 2.438, 22.575], [-3.201, 1.241, 22.575], [-0.949, 0.044, 22.575], [-7.704, 1.241, 22.575], [-5.452, 0.044, 22.575], [-1.699, 1.241, 24.631], [-8.455, 0.044, 24.631], [-6.203, 1.241, 24.631], [-3.951, 0.044, 24.631], [-1.699, 3.634, 24.631], [-8.455, 2.438, 24.631], [-6.203, 3.634, 24.631], [-3.951, 2.438, 24.631]]}, "run_times": ["search of a film's placings with PET-MAD (68 atoms): 54 s on 16 vCPUs (AMD EPYC).", "r²SCAN+rVV10 relaxation of a slab, 5 runs (32 to 68 atoms): 41 to 201 s each on 16 vCPUs (AMD EPYC, Intel Xeon).", "r²SCAN+rVV10 levels of a slab (68 atoms): 47 s on 16 vCPUs (AMD EPYC)."]}